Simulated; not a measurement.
{"formula": "VO(AsO4)", "space_group": "P2_1/c", "property": "relaxed structure and formation energy", "method": {"name": "r²SCAN+rVV10", "program": "dft", "known_error": "On layered crystals in our tests, it missed measured formation enthalpies by 0.08 eV per atom and volumes by 1.9% on average. Its competing phases and elements may have used any of our builds. Put on one zero, their energies agreed within 0.13 meV per atom in nine of ten, but about one magnetic run in fifty ended in another state."}, "notes": ["The hull is built from a list of measured and predicted phases of these elements, in the same method. Most of those were relaxed by a learned potential and then loosely by DFT, which in a few left the potential's cell as it was.", "In our tests the cohesive energies of 22 transition metals missed by 0.4 eV per atom on average, and a compound carries its elements' errors in proportion.", "A label such as O1 counts that element's sites, in the structure's order.", "The formation energy is relative to bcc V, grey As and O₂ molecules.", "In our tests on thirteen oxides of pentavalent V, the gap in r²SCAN was from 13% narrower than the measured one to 30% wider, and more often wider."], "structure": {"cell": {"a": 6.297, "b": 8.243, "c": 8.913, "beta": 134.8}, "sites": [["V", "4e", 0.1198, 0.1744, 0.1582], ["As", "4e", 0.3821, 0.7487, 0.8435], ["O", "4e", 0.1063, 0.1372, 0.6411], ["O", "4e", 0.1243, 0.6193, 0.6402], ["O", "4e", 0.2274, 0.6307, 0.3975], ["O", "4e", 0.3407, 0.1367, 0.4423], ["O", "4e", 0.4677, 0.1328, 0.2161]], "relaxed_in": "r²SCAN+rVV10", "before_relaxation": {"source": "a measured one from the Crystallography Open Database", "space_group": "P2_1/c", "cell": {"a": 6.334, "b": 8.283, "c": 8.961, "beta": 134.79}, "sites": [["V", "4e", 0.1241, 0.1711, 0.1594], ["As", "4e", 0.3787, 0.7481, 0.8423], ["O", "4e", 0.1082, 0.14, 0.6395], ["O", "4e", 0.1256, 0.6177, 0.6408], ["O", "4e", 0.2196, 0.6316, 0.3917], ["O", "4e", 0.347, 0.1379, 0.4438], ["O", "4e", 0.4712, 0.1336, 0.2158]]}}, "values": {"formation_energy_eV_per_atom": -1.903, "energy_above_hull_meV_per_atom": 0, "cohesive_energy_eV_per_atom": 5.08, "band_gap_eV": 2.67, "gap_is_direct": false, "least_direct_gap_eV": 2.69, "density_g_per_cm3": 4.16, "volume_Å3_per_atom": 11.73, "magnetic_order": "none", "dimensions_of_bonding": 3, "is_polar": false, "nearest_neighbours_Å": {"V–O": 1.56, "As–O": 1.68}, "neighbours": {"V": "6 O (1 at 1.56, 4 at 1.86 to 1.97 and 1 at 2.43 Å) [VO₆ octahedron, uneven bonds, angles 73 to 104°]", "As": "4 O (2 at 1.68, 1 at 1.69 and 1 at 1.71 Å) [AsO₄ tetrahedron]", "O1": "1 V at 1.56 Å", "O2": "1 As at 1.71 Å and 2 V at 1.97 and 2.43 Å", "O3, O4 and O5": "1 As at 1.68 to 1.69 Å and 1 V at 1.86 to 1.90 Å (As–O–V 127 to 129°)"}, "shortest_distances_of_other_pairs_Å": {"V–V": 3.54}, "lowest_mixture_of_other_formulas": [{"formula": "As2O5", "space_group": "P2_12_12_1", "share_of_atoms": 0.5, "formation_energy_eV_per_atom": -1.263, "structure_is_from": "the Materials Project"}, {"formula": "V2O5", "space_group": "P4/n", "share_of_atoms": 0.5, "formation_energy_eV_per_atom": -2.507, "structure_is_from": "our own calculations"}], "energy_above_that_mixture_meV_per_atom": -18}, "measured": ["Measured at 298 K: a = 6.334 Å, b = 8.283 Å, c = 8.961 Å and β = 134.79° (Acta Crystallographica E, 2011; COD 2229493). The relaxed volume is 1.6% smaller. In the measured cell, the relaxed fractional coordinates put every atom within 0.04 Å of its measured place.", "Measured: volume 11.92 Å³/atom (298 K, diffraction)."], "notes_on_the_results": {"notes": ["DFT reaches this structure both by itself and after a learned potential has taken the relaxation's first steps. No distortion of lower symmetry was looked for, except any that an order of spins or orbitals brings, so the crystal may be unstable against one.", "Through its 6 O, V shares an edge with 1 V, and corners with 5 As. Through its 4 O, As shares corners with 5 V.", "The strongest bonds, judged by their lengths, form a three-dimensional network, which would be layers without the V–O bonds of 2.43 Å or more.", "The V₂O₅ in the mixture lies 13 meV per atom below a measured form, which is in space group Pmmn (COD 2020756).", "Another structure of this formula, one built by analogy with a form of VPO₅, in space group Cc, lies 2 meV per atom below the crystal, which counts as a tie, and its volume is about 3% larger.", "The relaxed crystal is itself among the listed phases, one from the Materials Project, and the Materials Project or the COD lists a sample in its space group.", "No moments survive from a start with parallel spins.", "The band gap is indirect, from the zone-boundary point k = (0, 0.5, 0.5) to a point near k = (0.08, 0, 0.14). The least direct gap lies at the zone-boundary point k = (0.5, 0, 0). Here k is in the reciprocal axes of the conventional cell."]}, "run_times": {"relaxation_and_ground_state": ["The learned potential PET-OMat, first guess at the structure, which DFT may not use (28 atoms): 12 s on 4 vCPUs (AMD EPYC).", "r²SCAN+rVV10 single point, 3 runs (28 atoms): from 36 s (108 k-points) to 97 s (24 k-points, spin-polarised) on 4 vCPUs, summing to 2.9 min.", "r²SCAN+rVV10 relaxation, 2 runs (28 atoms): 28 s (24 k-points, 9 steps) and 32 s (3×3×3 k-mesh, 4 steps) on 4 vCPUs.", "r²SCAN+rVV10 relaxation (28 atoms, 36 k-points, 2 steps): 9 s on 16 vCPUs (AMD EPYC).", "r²SCAN+rVV10 single point with band energies, 2 runs (28 atoms, 36 k-points): 12 s (bands at 88 k-points) and 23 s (bands at 82 k-points) on 16 vCPUs.", "r²SCAN+rVV10 single point with band energies (28 atoms, 36 k-points, bands at 25 k-points): 48 s on 4 vCPUs (Intel Xeon Platinum 8488C).", "Together these used 31 vCPU-minutes."]}}